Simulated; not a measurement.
{"title": "Co-reactant's ligand exchange, on α-cristobalite SiO₂(101) with 4.9 single silanols per nm²: first GeCl₄ binds at O–H and loses Cl as HCl; and in this step NH₃ replaces the grafted group's Cl with NH₂, releasing HCl", "sort": "co-reactant's ligand exchange", "process": "Steps of this sort occur in a co-reactant's half-cycle of atomic layer deposition. These molecules and this surface are one of many combinations that were calculated for comparison, and need not be a working process.", "equation": "O–GeCl₃* + NH₃ → O–GeCl₂(NH₂)* + HCl", "notation": "A star marks what is bound to the surface. The atoms before a grafted atom count the surface's hydrogens that its ligands have taken, and it may be bonded to more.", "surface": "α-cristobalite SiO₂(101) with 4.9 single silanols per nm², carrying the product of O–H* + GeCl₄ → O–GeCl₃* + HCl. Its Ge atom is bonded to one O of the face's own", "molecules": ["GeCl₄, germanium tetrachloride", "NH₃, ammonia", "HCl, hydrogen chloride"], "series": [{"series": "on α-cristobalite SiO₂(101) with 4.9 single silanols per nm²: first MCl₄ binds at O–H and loses Cl as HCl; and in this step NH₃ replaces the grafted group's Cl with NH₂, releasing HCl", "what_changes": "the central atom M", "here": "Ge"}, {"series": "on α-cristobalite SiO₂(101) with 4.9 single silanols per nm²: first GeL₄ binds at O–H and loses L as HL; and in this step NH₃ replaces the grafted group's L with NH₂, releasing HL", "what_changes": "the ligand L", "here": "Cl"}, {"series": "on α-cristobalite SiO₂(101) with 4.9 single silanols per nm²: first GeCl₄ binds at O–H and loses Cl as HCl; and in this step HY replaces the grafted group's Cl with Y, releasing HCl", "what_changes": "the molecule HY", "here": "NH₃"}], "method": {"slab": "The slab was cut from the bulk crystal, with two sheets of tetrahedra. Its lowest layers are held at the bulk's places, and their cut bonds are capped with H. Its top was annealed with the learned potential PET-MAD-S 1.6, and r²SCAN+rVV10 then chose among several forms. The cell has r²SCAN+rVV10's own lattice constants. For this record DFT relaxed all but the 40 held atoms of the slab's 115 (GeSi₃₂H₁₅O₆₄Cl₃), in a periodic cell of 12.86 by 12.86 Å at 99° (1.63 nm²) that is 25 Å high. Any DFT that went into making the slab beforehand, as for its lattice constants, was done in our DFT code, another plane-wave PAW code.", "dft": "Plane-wave PAW DFT in VASP 6.6.1, with a cutoff of 500 eV, the Γ point alone, Gaussian smearing of 0.01 eV and a dipole correction. Each gas is one molecule in a box, at the same cutoff. The PAW datasets are VASP's Cl_h, Ge_d, H_GW, N_GW_new, O_GW_new and Si, whose projectors are applied in real space on slabs. Structures were converged on r²SCAN+rVV10's own forces, to 0.03 eV/Å unless a doubt says otherwise, by our optimiser, in which a learned potential only chooses the next point. Each energy is then a single point from a fresh start, with its total moment held at a whole number. Where a closed shell on a slab had orbitals that polarise easily, or a narrow gap, a start with opposed moments was tried too, and a triplet if that won, if the gap was narrow or, in r²SCAN+rVV10, if one atom had filled and empty levels close together. A molecule with a small gap was tried at other total moments. Other methods began from r²SCAN+rVV10's moments, and on a slab kept an open shell's total. The lowest state is given, and that search can miss a lower one. The values in HSE06-D3(BJ), rev-vdW-DF2 and RPBE are such single points on r²SCAN+rVV10's structures, and not those methods' own minima or saddles. RPBE has no dispersion term, so can put a state that dispersion binds, as it does a large adsorbed molecule, far too high. Short launches in RPBE start each run, seed its spins, and print the charges of r²SCAN+rVV10's orbitals, which they then hold still. Their energies and forces, of which VASP can warn, aren't used.", "search": "Paths were searched with the potential PET-MAD (PET-MAD-S 1.6, learned from r²SCAN without spin), with D3(BJ) added. From 8 choices of reacting atoms it relaxed 201 poses with the bonds half made, tried to climb from 32 of them to saddles, and drove the bonds from 20 other starts, and found 40 paths, repeats included. The choices were of these sorts: at the grafted Ge, with the molecule's hydrogen going straight to the Cl; at the grafted Ge, with the molecule's proton passed on by an OH bonded to one Si. A second learned potential made 173 further searches for saddles and relaxed 200 poses of the adsorbed gas. 6 of the lowest paths were then tried in DFT. The record gives one that runs downhill from the gas if there is one, and otherwise the lowest, preferring those without side reactions. Each saddle has a negative curvature in DFT, and was followed down on both sides. A lower path, or another reaction altogether, may exist. Any barrier between the gas and the path's start wasn't searched for in DFT.", "clusters": "A value “on a cluster” is the slab's in HSE06-D3(BJ), plus the named method's less HSE06-D3(BJ)'s on H8Cl3GeNO2Si, which is cut from each structure around the reacting atoms, with H on its 4 cut bonds. A gas is its own cluster. Those runs are PySCF's, all-electron and scalar-relativistic (X2C), with density fitting and no counterpoise correction. The functionals are in x2c-TZVPPall with added diffuse functions, and the VV10 and rVV10 terms are evaluated on densities that were converged without them. CCSD(T) is on restricted Hartree–Fock orbitals in x2c-TZVPPall, with a frozen core, and without the empty natural orbitals that MP2 and HSE06 hardly fill. MP2 adds those orbitals and the step to x2c-QZVPPall with diffuse functions, without extrapolating. Whatever the cluster leaves out, such as most of a molecule's binding by dispersion, stays the hybrid's. As a test of the cut, the change from r²SCAN+rVV10 to HSE06-D3(BJ) in the barrier differs by 0.01 eV between cluster and slab, or 2% of that value. In six other cases, ωB97M-V's values on a cluster lay a mean 0.07 eV (6%) from its values on the whole slab in our DFT code, mostly binding more, and 0.19 eV (25%) for one adsorption.", "zero_point_terms": "They are harmonic, from the vibrations of 12 atoms at and around the reacting bonds, with all the others held. Each is for r²SCAN+rVV10's own states, and needn't suit a method whose value is between others. DFT's are from central differences of 0.03 Å, which soften the turning of an X–H, so that a free H₂'s or HF's reads up to about 200i cm⁻¹. "}, "known_errors": ["This sort of step missed our check against measurements. Against 4 measured apparent activation energies, of silanes with silica's OH and of water with Al–CH₃, with zero-point terms added, r²SCAN+rVV10 was off by 0.27 eV on average (31% of their mean size), and too low in 2. On the same structures the error was 0.26 eV (30%) in HSE06-D3(BJ), 0.28 eV (33%) in rev-vdW-DF2, 0.48 eV (56%) in RPBE. Of 5 differences over 0.3 eV between those cases, r²SCAN+rVV10 had the right sign in 3, and was off by 0.45 eV (55%) on average. One reference was measured in supercritical CO₂, and one is our slope through two measured rates. No barrier of a metal precursor, or on a nitride, was checked. As a rough test of energies, one molecule's ligand exchanges in r²SCAN+rVV10 released this share of a whole cycle's measured heat, which includes the film's condensation: 72% for Al₂O₃. These checks, and any counts of repeated searches, are from calculations in our DFT code, another code. On our DFT code's structures for 81 cases, VASP's barriers and energies differed from that code's by a mean 0.016 eV in r²SCAN+rVV10 (1.4% of their mean size), by 0.009 eV or less in HSE06-D3(BJ) and RPBE (under 1%), and by 0.031 eV in rev-vdW-DF2 (3%). In the 38 quickest of 64 cases that were repeated whole, r²SCAN+rVV10's values differed by a median 0.013 eV (1%). But three of those searches ended with another path or site, and had values up to fourfold, or 1.5 eV, apart.", "In 97 random steps of this kind, searched with one potential, a second search with twice the tries found a path more than 0.1 eV lower, or one with no barrier, in 16, where barriers averaged 0.9 eV. Three slower ones hadn't ended, and neither search can find a mechanism that wasn't among its routes.", "In our DFT code, a finer k-mesh moved barriers and reaction energies by under 0.01 eV on average (under 1%), and by 0.17 eV at most.", "Energies are electronic ones, extrapolated to no smearing, with no zero-point, thermal or entropy terms and no spin–orbit coupling. They hold for this slab and coverage, and the slab's size wasn't varied for this case."], "reacting_bonds": {"site_and_mechanism": "at the grafted Ge, with the molecule's proton passed on by an OH bonded to one Si", "bonds_to_form": ["Ge112–N116", "H117–O105", "H102–Cl114"], "bonds_to_break": ["N116–H117", "O105–H102", "Ge112–Cl114"]}, "outcome": "One saddle was found on the path. The path's largest rise is from the adsorbed complex to the products apart.", "values": [{"quantity": "barrier", "definition": "The energy of the saddle less that of the adsorbed complex. The path itself starts 0.12 eV above the latter, and no barrier between those two was calculated.", "eV": {"r²SCAN+rVV10": 0.76, "CCSD(T) on a cluster": 0.86, "HSE06-D3(BJ)": 0.75, "rev-vdW-DF2": 0.72, "RPBE": 0.72, "ωB97M-V on a cluster": 0.92}, "agreement": "The slab's 3 methods with dispersion span 0.04 eV, or 5% of r²SCAN+rVV10's value.", "zero_point_term_to_add_eV": {"r²SCAN+rVV10": -0.22}}, {"quantity": "saddle's energy from the gas", "definition": "The energy of the saddle less that of the reactants apart. It's negative where the saddle lies below the gas's level.", "eV": {"r²SCAN+rVV10": -0.13, "CCSD(T) on a cluster": 0.14, "HSE06-D3(BJ)": -0.08, "rev-vdW-DF2": -0.1, "RPBE": 0.43, "ωB97M-V on a cluster": 0.11}, "agreement": "The slab's 3 methods with dispersion agree on the sign, and span 0.05 eV, or 38% of r²SCAN+rVV10's value. RPBE, without dispersion, has the opposite sign to r²SCAN+rVV10. CCSD(T) on a cluster has the opposite sign to r²SCAN+rVV10. ωB97M-V on a cluster has the opposite sign to r²SCAN+rVV10.", "zero_point_term_to_add_eV": {"r²SCAN+rVV10": -0.07}}, {"quantity": "reverse barrier", "definition": "The energy of the saddle less that of the path's end.", "eV": {"r²SCAN+rVV10": 0.16, "CCSD(T) on a cluster": 0.38, "HSE06-D3(BJ)": 0.21, "rev-vdW-DF2": 0.17, "RPBE": 0.29, "ωB97M-V on a cluster": 0.33}, "agreement": "The slab's 3 methods with dispersion span 0.05 eV, or 31% of r²SCAN+rVV10's value.", "zero_point_term_to_add_eV": {"r²SCAN+rVV10": -0.09}}, {"quantity": "largest rise", "definition": "Each method's own largest rise from one state to a later one, between the reactants and the products, among the states that it calculated. In r²SCAN+rVV10 it's from the adsorbed complex to the products apart.", "eV": {"r²SCAN+rVV10": 1.09, "CCSD(T) on a cluster": 0.88, "HSE06-D3(BJ)": 1.02, "rev-vdW-DF2": 1.01, "RPBE": 0.72, "ωB97M-V on a cluster": 1.01}, "agreement": "The slab's 3 methods with dispersion span 0.08 eV, or 7% of r²SCAN+rVV10's value.", "zero_point_term_to_add_eV": {"r²SCAN+rVV10": -0.19}}, {"quantity": "adsorption energy", "definition": "The energy of the adsorbed complex less that of the reactants apart. It's negative where the gas binds. In that state Ge112–N116 formed already, though none of the step's bonds has parted. Only places near the reacting sites were searched.", "eV": {"r²SCAN+rVV10": -0.9, "CCSD(T) on a cluster": -0.72, "HSE06-D3(BJ)": -0.83, "rev-vdW-DF2": -0.82, "RPBE": -0.29, "ωB97M-V on a cluster": -0.81}, "agreement": "The slab's 3 methods with dispersion agree on the sign, and span 0.08 eV, or 9% of r²SCAN+rVV10's value. RPBE, without dispersion, has the same sign as r²SCAN+rVV10.", "zero_point_term_to_add_eV": {"r²SCAN+rVV10": 0.15}}, {"quantity": "reaction energy", "definition": "The energy of the products apart less that of the reactants apart. It's negative where the step releases energy. The surface after was relaxed from this path's end, and may not be in its lowest form.", "eV": {"r²SCAN+rVV10": 0.2, "CCSD(T) on a cluster": 0.16, "HSE06-D3(BJ)": 0.19, "rev-vdW-DF2": 0.19, "RPBE": 0.25, "ωB97M-V on a cluster": 0.2}, "agreement": "The slab's 3 methods with dispersion agree on the sign, and span 0.01 eV, or 5% of r²SCAN+rVV10's value. RPBE, without dispersion, has the same sign as r²SCAN+rVV10.", "zero_point_term_to_add_eV": {"r²SCAN+rVV10": -0.04}}, {"quantity": "reaction energy before anything leaves", "definition": "The energy of the path's end less that of the reactants apart.", "eV": {"r²SCAN+rVV10": -0.29, "CCSD(T) on a cluster": -0.25, "HSE06-D3(BJ)": -0.29, "rev-vdW-DF2": -0.27, "RPBE": 0.14, "ωB97M-V on a cluster": -0.22}, "agreement": "The slab's 3 methods with dispersion agree on the sign, and span 0.02 eV, or 7% of r²SCAN+rVV10's value. RPBE, without dispersion, has the opposite sign to r²SCAN+rVV10.", "zero_point_term_to_add_eV": {"r²SCAN+rVV10": 0.02}}, {"quantity": "desorption energy of what leaves", "definition": "The energy of the products apart less that of the path's end. It includes the surface's relaxation afterwards, and no barrier to it was searched for.", "eV": {"r²SCAN+rVV10": 0.49, "CCSD(T) on a cluster": 0.4, "HSE06-D3(BJ)": 0.48, "rev-vdW-DF2": 0.46, "RPBE": 0.11, "ωB97M-V on a cluster": 0.42}, "agreement": "The slab's 3 methods with dispersion agree on the sign, and span 0.03 eV, or 6% of r²SCAN+rVV10's value. RPBE, without dispersion, has the same sign as r²SCAN+rVV10.", "zero_point_term_to_add_eV": {"r²SCAN+rVV10": -0.06}}], "rate_constants": {"about": "log₁₀ of rates in s⁻¹ over one saddle at one site, by harmonic transition-state theory. Each takes its method's energies, and r²SCAN+rVV10's quantum vibrations of the atoms that the zero-point terms cover, with those under 50 cm⁻¹ raised to that. The spread is that of the methods with dispersion. It isn't the whole error, since tunnelling, other paths, anharmonic motion and the other atoms' entropy are left out. None is given where a barrier is too low for the theory, or from a molecule that the method binds by under 3kT. They haven't been checked against measurements, and aren't rates of growth or etching.", "tables": [{"of": "From the gas over the saddle. It's for a free site and an ideal gas at 1 Torr, and holds while adsorbed molecules mostly desorb again. None is given where they would mostly fill the site. The products lie above this saddle, so the whole step can be far slower.", "rates": [{"celsius": 100, "log10_per_second": {"r²SCAN+rVV10": 4.5, "CCSD(T) on a cluster": 0.8, "HSE06-D3(BJ)": 3.7, "rev-vdW-DF2": 4.1, "RPBE": -3.2, "ωB97M-V on a cluster": 1.2}, "spread_in_decades": 3.7}, {"celsius": 200, "log10_per_second": {"r²SCAN+rVV10": 3.7, "CCSD(T) on a cluster": 0.9, "HSE06-D3(BJ)": 3.2, "rev-vdW-DF2": 3.4, "RPBE": -2.3, "ωB97M-V on a cluster": 1.2}, "spread_in_decades": 2.8}, {"celsius": 300, "log10_per_second": {"r²SCAN+rVV10": 3.3, "CCSD(T) on a cluster": 0.9, "HSE06-D3(BJ)": 2.8, "rev-vdW-DF2": 3.0, "RPBE": -1.7, "ωB97M-V on a cluster": 1.1}, "spread_in_decades": 2.4}, {"celsius": 400, "log10_per_second": {"r²SCAN+rVV10": 3.0, "CCSD(T) on a cluster": 0.9, "HSE06-D3(BJ)": 2.6, "rev-vdW-DF2": 2.7, "RPBE": -1.3, "ωB97M-V on a cluster": 1.2}, "spread_in_decades": 2.1}]}, {"of": "From the adsorbed complex over the saddle. The molecule can desorb instead, so this doesn't rank gases by how readily they react. The products lie above this saddle, so the whole step can be far slower.", "rates": [{"celsius": 100, "log10_per_second": {"r²SCAN+rVV10": 5.2, "CCSD(T) on a cluster": 3.8, "HSE06-D3(BJ)": 5.3, "rev-vdW-DF2": 5.8, "RPBE": 5.8, "ωB97M-V on a cluster": 3.0}, "spread_in_decades": 2.8}, {"celsius": 200, "log10_per_second": {"r²SCAN+rVV10": 6.7, "CCSD(T) on a cluster": 5.6, "HSE06-D3(BJ)": 6.8, "rev-vdW-DF2": 7.2, "RPBE": 7.2, "ωB97M-V on a cluster": 5.0}, "spread_in_decades": 2.2}, {"celsius": 300, "log10_per_second": {"r²SCAN+rVV10": 7.7, "CCSD(T) on a cluster": 6.8, "HSE06-D3(BJ)": 7.8, "rev-vdW-DF2": 8.1, "RPBE": null, "ωB97M-V on a cluster": 6.3}, "spread_in_decades": 1.8}, {"celsius": 400, "log10_per_second": {"r²SCAN+rVV10": 8.4, "CCSD(T) on a cluster": 7.6, "HSE06-D3(BJ)": 8.5, "rev-vdW-DF2": 8.7, "RPBE": null, "ωB97M-V on a cluster": 7.2}, "spread_in_decades": 1.5}]}, {"of": "Backwards from the path's end over the saddle. The molecule can desorb instead, so this doesn't rank gases by how readily they react.", "rates": [{"celsius": 100, "log10_per_second": {"r²SCAN+rVV10": 11.1, "CCSD(T) on a cluster": 8.2, "HSE06-D3(BJ)": 10.5, "rev-vdW-DF2": 11.0, "RPBE": null, "ωB97M-V on a cluster": 8.9}, "spread_in_decades": 2.9}, {"celsius": 200, "log10_per_second": {"r²SCAN+rVV10": 11.3, "CCSD(T) on a cluster": 9.0, "HSE06-D3(BJ)": 10.8, "rev-vdW-DF2": 11.2, "RPBE": null, "ωB97M-V on a cluster": 9.6}, "spread_in_decades": 2.3}, {"celsius": 300, "log10_per_second": {"r²SCAN+rVV10": 11.5, "CCSD(T) on a cluster": 9.5, "HSE06-D3(BJ)": 11.0, "rev-vdW-DF2": 11.4, "RPBE": null, "ωB97M-V on a cluster": 10.0}, "spread_in_decades": 2.0}, {"celsius": 400, "log10_per_second": {"r²SCAN+rVV10": 11.6, "CCSD(T) on a cluster": 9.9, "HSE06-D3(BJ)": 11.2, "rev-vdW-DF2": 11.5, "RPBE": null, "ωB97M-V on a cluster": 10.3}, "spread_in_decades": 1.7}]}]}, "notes": ["A separate search over sites and conformers found no product of this equation alone that lies more than 0.05 eV below this path's.", "HSE06-D3(BJ)'s exact exchange is on VASP's coarser grid (PRECFOCK = Fast). "], "states": {"about": "All of these are r²SCAN+rVV10's, unless a key names another method. An atom's number is its place in the cell, and a bonded neighbour is any atom within about 1.3 times the sum of the covalent radii, which at a saddle can be a mere contact. Energies count from the surface before the step, with any arriving gas far away. An imaginary wavenumber is from DFT's curvature along a direction that the optimiser's model gave, so its size is roughly a lower limit. Stiff vibrations are the harmonic ones above 1300 cm⁻¹, of the atoms around the reacting bonds alone. A slab's gap and edges are those of the whole thin slab at its k-points, surface states and underside included, so they aren't the material's own. Where a molecule has no bound empty level, its LUMO is a state of its box. The dipole is the whole cell's, and is positive where its positive end is on top. Bader's charges are from VASP's smooth valence density, in basins that critic2 found, and in tests lay up to 0.23 e from those of our DFT code (about 6% of Si's, and 10% of H's). ", "in_order": [{"state": "the surface before the step", "is": "a minimum", "lengths_Å": {"H102–Cl114": 4.31, "O105–H102": 0.96, "Ge112–Cl114": 2.12}, "stiff_vibrations_per_cm": [3771], "bonded_neighbours_Å": {"H102": "O105 0.96", "O105": "H102 0.96, Si81 1.62", "Ge112": "O98 1.74, Cl113 2.11, Cl115 2.11, Cl114 2.12", "Cl114": "Ge112 2.12"}, "bader_charges_e": {"H102": 0.69, "O105": -1.49, "Ge112": 2.09, "Cl114": -0.5}, "gap_eV": {"r²SCAN+rVV10": 5.14, "HSE06-D3(BJ)": 6.45}, "band_edges_from_the_vacuum_eV": {"r²SCAN+rVV10": {"highest_filled": -8.19, "lowest_empty": -3.06}, "HSE06-D3(BJ)": {"highest_filled": -9.11, "lowest_empty": -2.66}}, "dipole_e_Å": -0.08}, {"state": "the arriving gas", "is": "a molecule of NH₃", "lengths_Å": {"N116–H117": 1.01}, "stiff_vibrations_per_cm": [1663, 1665, 3449, 3570, 3574], "bonded_neighbours_Å": {"N116": "H118 1.01, H117 1.01, H119 1.01", "H117": "N116 1.01"}, "bader_charges_e": {"N116": -1.23, "H117": 0.41}, "homo_lumo_gap_eV": {"r²SCAN+rVV10": 6.21, "HSE06-D3(BJ)": 6.75}}, {"state": "the adsorbed complex", "is": "a minimum off the path, the lowest that was found with the gas whole, which may lie at another site", "energy_eV": -0.9, "lengths_Å": {"N116–H117": 1.02, "N116–Ge112": 2.14, "H119–Ge112": 2.63}, "stiff_vibrations_per_cm": [1304, 1629, 1641, 3355, 3446, 3513, 3625], "bonded_neighbours_Å": {"Ge112": "O98 1.76, N116 2.14, Cl113 2.15, Cl114 2.16, Cl115 2.28", "N116": "H119 1.02, H117 1.02, H118 1.02, Ge112 2.14", "H117": "N116 1.02", "H119": "N116 1.02"}, "bader_charges_e": {"Ge112": 2.12, "N116": -1.31, "H117": 0.5, "H119": 0.48, "sum over the atoms from the gas": 0.17}, "gap_eV": {"r²SCAN+rVV10": 4.86, "HSE06-D3(BJ)": 5.91}, "dipole_e_Å": -0.18}, {"state": "the path's start", "is": "a minimum", "energy_eV": -0.77, "lengths_Å": {"Ge112–N116": 2.1, "H117–O105": 1.9, "H102–Cl114": 4.37, "N116–H117": 1.03, "O105–H102": 0.96, "Ge112–Cl114": 2.17}}, {"state": "the saddle", "is": "a saddle", "energy_eV": -0.13, "lengths_Å": {"Ge112–N116": 1.87, "H117–O105": 1.18, "H102–Cl114": 1.59, "N116–H117": 1.31, "O105–H102": 1.17, "Ge112–Cl114": 4.0}, "angles_deg": {"H117–N116–Ge112": 114, "Cl114–Ge112–N116": 71, "N116–H117–O105": 172, "H102–O105–H117": 98, "O105–H102–Cl114": 174, "Ge112–Cl114–H102": 66}, "imaginary_wavenumber_per_cm": 713, "stiff_vibrations_per_cm": [1388, 1435, 1576, 1654, 3322, 3492], "bonded_neighbours_Å": {"H102": "O105 1.17, Cl114 1.59", "O105": "H102 1.17, H117 1.18, Si81 1.64", "Ge112": "O98 1.74, N116 1.87, Cl115 2.09, Cl113 2.12", "Cl114": "H102 1.59", "N116": "H118 1.02, H119 1.03, H117 1.31, Ge112 1.87", "H117": "O105 1.18, N116 1.31"}, "bader_charges_e": {"H102": 0.56, "O105": -1.44, "Ge112": 2.15, "Cl114": -0.67, "N116": -1.38, "H117": 0.62}, "gap_eV": {"r²SCAN+rVV10": 4.19, "HSE06-D3(BJ)": 5.22}, "dipole_e_Å": -0.15}, {"state": "the path's end", "is": "a minimum", "energy_eV": -0.29, "lengths_Å": {"Ge112–N116": 1.83, "H117–O105": 1.0, "H102–Cl114": 1.33, "N116–H117": 1.74, "O105–H102": 1.69, "Ge112–Cl114": 4.49}, "stiff_vibrations_per_cm": [1570, 2269, 3041, 3398, 3530], "bonded_neighbours_Å": {"H102": "Cl114 1.33", "O105": "H117 1.00, Si81 1.62", "Ge112": "O98 1.75, N116 1.83, Cl115 2.11, Cl113 2.13", "Cl114": "H102 1.33", "N116": "H118 1.02, H119 1.02, Ge112 1.83", "H117": "O105 1.00"}, "bader_charges_e": {"H102": 0.42, "O105": -1.5, "Ge112": 2.14, "Cl114": -0.45, "N116": -1.39, "H117": 0.7}, "gap_eV": {"r²SCAN+rVV10": 5.66, "HSE06-D3(BJ)": 6.72}, "dipole_e_Å": -0.02}, {"state": "the surface after the step", "is": "a minimum", "lengths_Å": {"Ge112–N116": 1.81, "H117–O105": 0.98, "N116–H117": 1.82}, "stiff_vibrations_per_cm": [1567, 3317, 3413, 3543], "bonded_neighbours_Å": {"O105": "H117 0.98, Si81 1.60", "Ge112": "O98 1.75, N116 1.81, Cl115 2.12, Cl113 2.13", "N116": "H118 1.02, H119 1.02, Ge112 1.81", "H117": "O105 0.98"}, "bader_charges_e": {"O105": -1.54, "Ge112": 2.14, "N116": -1.38, "H117": 0.71}, "gap_eV": {"r²SCAN+rVV10": 5.6, "HSE06-D3(BJ)": 6.72}, "band_edges_from_the_vacuum_eV": {"r²SCAN+rVV10": {"highest_filled": -7.86, "lowest_empty": -2.26}, "HSE06-D3(BJ)": {"highest_filled": -8.63, "lowest_empty": -1.9}}, "dipole_e_Å": 0.09}, {"state": "the leaving gas", "is": "a molecule of HCl", "lengths_Å": {"H102–Cl114": 1.28}, "stiff_vibrations_per_cm": [2971], "bonded_neighbours_Å": {"H102": "Cl114 1.28", "Cl114": "H102 1.28"}, "bader_charges_e": {"H102": 0.29, "Cl114": -0.29}, "homo_lumo_gap_eV": {"r²SCAN+rVV10": 7.8, "HSE06-D3(BJ)": 8.31}}]}, "structures": {"about": "Positions in Å of the reacting groups and the atoms that hold them, with the vacuum along +z. The slab is periodic in its plane, so two bonded atoms may be printed a cell apart. The minima and saddles are r²SCAN+rVV10's.", "the path's start": "Si81 5.10 12.30 12.77; O98 1.34 11.32 13.76; H102 5.77 11.70 14.80; O105 4.96 11.68 14.28; Ge112 1.03 10.85 15.44; Cl113 0.24 8.89 15.94; Cl114 1.95 12.22 16.86; Cl115 -0.98 11.84 15.54; N116 2.90 9.91 15.37; H117 3.62 10.57 15.06; H118 3.16 9.55 16.29; H119 2.91 9.13 14.72", "the saddle": "Si81 5.11 12.33 12.80; O98 1.27 11.13 13.89; H102 4.35 12.72 14.96; O105 4.84 11.85 14.34; Ge112 1.65 10.32 15.38; Cl113 0.65 8.45 15.50; Cl114 3.54 13.81 15.78; Cl115 1.09 11.50 17.01; N116 3.49 10.03 15.38; H117 4.19 10.96 14.76; H118 3.84 9.99 16.33; H119 3.76 9.14 14.92", "the path's end": "Si81 5.12 12.29 12.82; O98 1.27 11.18 13.83; H102 4.37 13.13 15.24; O105 4.97 11.81 14.37; Ge112 1.53 10.35 15.34; Cl113 0.18 8.72 15.46; Cl114 3.83 14.18 15.84; Cl115 1.12 11.73 16.90; N116 3.30 9.91 15.42; H117 4.34 11.10 14.66; H118 3.61 9.77 16.38; H119 3.55 9.08 14.88"}, "run_times": ["search for the lowest product with the learned potential PET-MAD and D3(BJ), 2 runs (117 to 119 atoms): 513 to 692 s each on 16 vCPUs (AMD EPYC).", "first guesses at the step's saddles with the learned potential PET-MAD and D3(BJ), 2 runs (117 to 119 atoms): 442 to 568 s each on 16 vCPUs (AMD EPYC).", "relaxations with a learned potential, and not DFT, 3 runs (115 to 119 atoms): 35 to 56 s each on one shared H100.", "checks of the proposed structures with the learned potential PET-MAD and D3(BJ), 3 runs (117 to 119 atoms): 40 to 258 s each on 8 vCPUs (AMD EPYC).", "search for the step's paths with the learned potential PET-MAD and D3(BJ) (119 atoms): 3,591 s on 16 vCPUs (Intel Xeon).", "searches for saddles and their ends with a learned potential, and not DFT, 3 runs (119 atoms): 55 to 283 s each on one shared H100.", "single points of a molecule or a capped cluster in HSE06-D3(BJ), ωB97M-V, r²SCAN+rVV10, in a triple-zeta basis, in PySCF, 7 runs (2 to 16 atoms): 7 to 163 s each on 8 vCPUs (AMD EPYC, Intel Xeon).", "CCSD(T) of a molecule or a capped cluster in a triple-zeta basis, with MP2 in a quadruple-zeta one, in PySCF, 5 runs (12 to 16 atoms): 345 to 955 s each on 16 vCPUs (AMD EPYC, Intel Xeon).", "CCSD(T) of a molecule or a capped cluster in a triple-zeta basis, with MP2 in a quadruple-zeta one, in PySCF, 2 runs (2 to 4 atoms): 7 s each on 8 vCPUs (AMD EPYC, Intel Xeon)."]}